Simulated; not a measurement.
{"material": "amorphous Ga₂O₃", "defect": "interstitial Mg", "method": "These results are calculated by density functional theory, in the hybrid HSE06 unless a key names another functional. The film is modelled by 6 periodic cells, with no surface, which were chosen from 8 for a low energy and a wide gap. First the learned potential PET-MAD-S 1.6 quenched them from the melt at about 50 K/ps, with springs to keep hot anions from pairing. r²SCAN then aged each by keeping whichever of over 100 local disturbances lowered it, and r²SCAN+rVV10 relaxed it to zero stress. Plain r²SCAN then relaxed its atoms once more. Each site is a random hollow of a cell. The film only relaxes about the defect, and isn't melted or annealed with it, so an impurity that was there during growth may be bonded otherwise. The search can move the defect by a bond or more, and to another place at each charge. Our plane-wave PAW DFT code relaxed each charge at fixed volume and spin, first in r²SCAN (500 eV) from distorted starts and from the neighbouring charges' structures, and then in HSE06 (450 eV) from the best of those, at the k-point (¼, ¼, ¼), with Γ too for the band edges. Spin–orbit coupling and zero-point motion are left out. Charged cells have Kumagai and Oba's correction, and vertical levels that of Gake et al., both in our own code, with the film's dielectric constants from perturbation theory in r²SCAN, at Γ in one to three of its cells.", "known_error": "In our tests, mostly on vacancies, H and main-group guests in oxides and nitrides, a site's thermodynamic level in HSE06 moved by 0.05 eV in VASP at the same structures (root mean square), by 0.2 in a cell four times as large, and by 0.2 with 60% more starts, which moved a mean of six sites by 0.1. Most hardly moved, and a few by 1 eV or more. Those starts moved HSE06's vertical levels by 0.4 eV, and formation energies in both HSE06 and r²SCAN by 0.2, apart from two sites in Si₃N₄. Where we compared them, HSE06's gaps of such cells lay from about 1.5 eV under measured ones (SiO₂ and AlN) to about 1 over (Nb₂O₅), so whether a level near an edge is in a real film's gap isn't settled.", "check_against_measurements": "In HSE06, eleven vertical levels in amorphous oxides were 0.9 eV from measured absorption, photoemission and detrapping energies (root mean square), which misses our bar of 0.6, though an absorption also has the attraction that these leave out. The error in a change was 1.2 eV, against 2.1 for predicting none. HSE06's thermodynamic levels in two silicate glasses failed against redox potentials in melts: under 80% of pairs were in order, and changes were worse than predicting none. A melt compensates each charge and these cells don't, and the errors follow the defect's charge, by about 1 eV for each unit.", "definitions": "A level is the Fermi level at which two relaxed charges are equal in energy, whatever barrier lies between them. A vertical level keeps the atoms of its first charge, and has no attraction between electron and hole. Each method's edges are its own highest filled and lowest empty levels of the same cell with nothing added. They can be tail states, and they and the film's own traps can lie on the miscoordinated atoms that a fast quench leaves. U is the level at which a charge gains an electron less that at which it loses one. It is given only at sites where every carrier is on or beside the defect, and the spin on the Mg changes in both steps with no bond between anions made or broken, so its mean needn't be the difference of the mean levels. A carrier counts as spread if under about half of it lies in a sphere of 15 atoms' volume. So small a cell can't hold a shallow, hydrogen-like state. A state with no unpaired electron is spin-restricted. Each method has its own state of each charge, which is the lowest that it found, except that one with a spread carrier has to be 0.7 eV lower to count, and one with a carrier trapped elsewhere 0.5 eV. Charges that weren't tried can be lower, as the film itself can trap further carriers. A bond is any contact within 0.45 Å of the covalent radii's sum that no third atom bridges at over 80°. Formation energies have the Fermi level at the method's own valence edge, and exchange atoms with hcp Mg. They leave out what the glass itself gained, where undoing the defect shows a gain. If the Mg held all the change, its formal valence would be the charge. An atom's spin or share is that in its Voronoi cell.", "charges_tried": ["+2", "+1", "0"], "site": "3 of 6", "place_angstrom": [7.37, 7.24, 9.81], "the_host_cells_atoms_by_number_of_bonds_in_r2scan": {"Ga": {"4": 22, "5": 18, "6": 2}, "O": {"2": 3, "3": 56, "4": 4}}, "structure_before_relaxing_made_from_the_r2scan_host": {"lattice_angstrom": [[10.806, -0.07, -0.035], [-0.07, 10.583, -0.112], [-0.035, -0.112, 10.745]], "positions_angstrom": {"Ga1": [9.25, 9.66, 7.67], "Ga2": [9.23, 6.94, 7.1], "Ga3": [9.33, 4.71, 9.43], "Ga4": [7.07, 9.95, 10.01], "Ga5": [5.19, 6.93, 9.35], "Ga6": [2.98, 9.05, 2.95], "Ga7": [3.52, 6.32, 3.69], "Ga8": [4.7, 2.98, 5.58], "Ga9": [5.3, 7.41, 1.64], "Ga10": [4.58, 8.32, 5.96], "Ga11": [6.98, 2.64, 0.25], "Ga12": [6.96, 1.22, 7.16], "Ga13": [1.47, 4.55, 2.58], "Ga14": [0.19, 9.32, 2.29], "Ga15": [6.44, 6.15, 4.71], "Ga16": [2.56, 6.43, 0.53], "Ga17": [10.35, 1.29, 6.19], "Ga18": [8.07, 5.56, 0.99], "Ga19": [10.37, 1.89, 3.12], "Ga20": [6.03, 4.12, 8.46], "Ga21": [1.74, 10.31, -0.12], "Ga22": [2.32, 7.9, 8.3], "Ga23": [1.24, 3.4, 8.19], "Ga24": [3.61, 5.46, 6.91], "Ga25": [7.68, 8.98, 5.11], "Ga26": [8.5, 3.92, 6.48], "Ga27": [1.06, 5.81, 5.72], "Ga28": [9.66, 6.29, 3.71], "Ga29": [7.96, 0.65, 2.39], "Ga30": [4.7, 3.48, 2.39], "Ga31": [4.65, 10.1, 8.8], "Ga32": [5.39, 0.29, 4.36], "Ga33": [8.11, 8.37, 2.28], "Ga34": [7.47, 3.68, 3.42], "Ga35": [2.36, 1.11, 4.75], "Ga36": [1.15, 9.05, 5.66], "Ga37": [2.24, 0.47, 7.78], "Ga38": [9.81, 0.41, 0.25], "Ga39": [1.0, 3.13, 0.18], "Ga40": [4.85, 0.37, 1.41], "Ga41": [10.54, 7.56, 10.1], "Ga42": [3.93, 2.06, 10.05], "O43": [7.3, 3.02, 7.6], "O44": [4.03, 2.16, 1.29], "O45": [7.8, 7.31, 4.15], "O46": [8.97, 5.25, 7.72], "O47": [2.43, 10.4, 5.97], "O48": [5.88, 9.41, 5.22], "O49": [7.6, 4.71, 5.08], "O50": [1.52, 7.55, 6.65], "O51": [6.42, -0.01, 8.35], "O52": [4.71, 4.01, 7.12], "O53": [0.65, 1.14, 10.65], "O54": [0.64, 2.98, 2.08], "O55": [6.47, 5.82, 8.82], "O56": [2.88, 5.59, 5.24], "O57": [3.67, 0.01, 10.57], "O58": [6.49, 3.72, 1.75], "O59": [2.41, 3.07, 9.69], "O60": [0.94, 1.73, 7.51], "O61": [1.57, 7.26, 9.98], "O62": [0.52, 1.32, 4.57], "O63": [8.13, 8.39, 6.76], "O64": [10.63, 9.95, 6.46], "O65": [3.3, 4.61, 2.74], "O66": [6.13, 0.89, 2.8], "O67": [9.85, 7.72, 2.46], "O68": [3.65, 0.28, 3.68], "O69": [5.66, 8.67, 9.78], "O70": [8.1, 9.8, 3.56], "O71": [9.49, 6.14, 10.61], "O72": [8.54, 1.73, 0.84], "O73": [4.73, 9.13, 1.98], "O74": [5.32, 6.62, 6.1], "O75": [4.41, 6.54, 0.26], "O76": [7.93, 4.1, 10.45], "O77": [6.15, 0.88, 0.12], "O78": [3.61, 6.48, 8.43], "O79": [10.01, 7.96, 8.4], "O80": [10.68, 3.52, 9.43], "O81": [7.88, 9.71, 0.99], "O82": [1.64, 4.89, 7.27], "O83": [8.57, 0.55, 6.6], "O84": [5.33, 6.34, 3.2], "O85": [2.98, 2.71, 5.21], "O86": [10.66, 9.24, 0.26], "O87": [1.43, 5.0, 0.78], "O88": [1.9, 9.82, 1.63], "O89": [10.09, 0.29, 2.22], "O90": [3.86, 1.15, 8.33], "O91": [1.13, 9.03, 3.87], "O92": [0.55, 5.44, 3.86], "O93": [7.11, 7.12, 1.27], "O94": [5.56, 3.56, 4.05], "O95": [5.72, 1.45, 5.79], "O96": [3.53, 8.1, 4.49], "O97": [8.68, 5.05, 2.66], "O98": [2.68, 7.2, 2.23], "O99": [8.57, 2.17, 3.53], "O100": [9.99, 3.09, 6.06], "O101": [3.92, 8.87, 7.59], "O102": [8.78, 10.36, 9.31], "O103": [1.69, 9.66, 8.81], "O104": [5.48, 3.07, 9.85], "O105": [10.1, 6.5, 5.55], "Mg106": [7.37, 7.24, 9.81]}}, "gap_in_hse06_ev": 3.79, "gap_in_r2scan_ev": 2.62, "levels": [{"charges": "+2/+1", "above_valence_edge_in_hse06_ev": null, "below_conduction_edge_in_hse06_ev": null, "notes_on_hse06": ["Here there is no value, as a carrier is spread over the cell at charge +1."]}, {"charges": "+1/0", "above_valence_edge_in_hse06_ev": null, "below_conduction_edge_in_hse06_ev": null, "notes_on_hse06": ["Here there is no value, as a carrier is spread over the cell at charge +1."]}, {"charges": "+2/0", "above_valence_edge_in_hse06_ev": 3.82, "below_conduction_edge_in_hse06_ev": -0.03, "above_valence_edge_in_r2scan_ev": 2.93, "notes_on_hse06": ["Here it lies above the conduction edge, so charge 0 is at best metastable."]}], "vertical_levels": [{"from_charge": "0", "to_charge": "+1", "above_valence_edge_in_hse06_ev": 1.34, "below_conduction_edge_in_hse06_ev": 2.45}], "states_in_hse06": [{"charge": "+2", "unpaired_electrons": 0, "lowest_of_the_charges_tried_at_fermi_levels": "throughout the gap", "formation_energy_in_r2scan_ev": -6.3, "correction_included_in_hse06_ev": 0.77, "bonds_of_the_added_Mg": "O at 1.94, O at 1.97, O at 1.97, O at 2.01 Å", "unpaired_electrons_tried_in_either_method": [0], "starts": {"HSE06": 1, "r²SCAN": 6}, "largest_force_ev_per_angstrom": 0.036, "relaxed_positions_of_atoms_that_moved_over_0.15_angstrom": {"Ga3": [9.29, 4.83, 9.6], "Ga5": [4.96, 7.11, 9.05], "Ga9": [5.08, 7.39, 1.67], "Ga18": [7.55, 5.2, 1.38], "Ga23": [0.51, 3.4, 7.83], "Ga24": [3.21, 5.06, 7.08], "Ga26": [8.44, 4.01, 6.63], "Ga34": [7.43, 3.49, 3.61], "Ga42": [3.9, 2.3, 10.06], "O46": [8.91, 5.34, 7.84], "O49": [7.5, 4.59, 5.18], "O55": [6.35, 5.91, 8.92], "O57": [3.8, -0.42, 10.62], "O59": [2.43, 3.25, 9.68], "O60": [0.77, 1.63, 7.56], "O64": [10.51, 9.92, 6.28], "O69": [6.14, 8.47, 9.71], "O71": [9.27, 6.46, 10.43], "O73": [4.82, 9.15, 2.14], "O74": [5.59, 6.69, 6.14], "O75": [4.36, 6.75, 0.07], "O78": [3.41, 6.35, 8.34], "O82": [1.35, 4.85, 7.19], "O85": [2.96, 2.7, 5.48], "O90": [3.79, 1.17, 8.52], "O93": [7.01, 6.97, 1.27], "O94": [5.52, 3.4, 4.05], "O97": [8.61, 4.93, 2.83], "O98": [2.98, 7.15, 2.21], "O100": [9.97, 3.11, 6.41], "O101": [4.14, 8.66, 7.81], "Mg106": [7.44, 7.09, 10.07]}}, {"charge": "+1", "unpaired_electrons": 1, "carriers": "some spread over the cell", "bonds_of_the_added_Mg": "O at 1.94, O at 1.97, O at 1.98, O at 2.01 Å", "atoms_with_most_spin": [{"atom": "Ga18", "spin": 0.02, "from_the_added_atom_angstrom": 2.9, "bonds": "O at 1.82, O at 1.85, O at 1.87, O at 1.92 Å"}], "unpaired_electrons_tried_in_either_method": [1], "starts": {"HSE06": 3, "r²SCAN": 10}, "largest_force_ev_per_angstrom": 0.018, "relaxed_positions_of_atoms_that_moved_over_0.15_angstrom": {"Ga3": [9.3, 4.82, 9.61], "Ga5": [4.96, 7.11, 9.05], "Ga9": [5.08, 7.39, 1.67], "Ga18": [7.55, 5.2, 1.38], "Ga23": [0.52, 3.39, 7.84], "Ga24": [3.21, 5.05, 7.09], "Ga26": [8.45, 4.0, 6.63], "Ga34": [7.43, 3.49, 3.62], "Ga42": [3.89, 2.31, 10.05], "O46": [8.91, 5.34, 7.84], "O49": [7.5, 4.59, 5.19], "O55": [6.36, 5.92, 8.92], "O57": [3.8, -0.43, 10.62], "O59": [2.41, 3.25, 9.65], "O60": [0.77, 1.62, 7.57], "O64": [10.51, 9.92, 6.27], "O69": [6.14, 8.48, 9.71], "O71": [9.28, 6.45, 10.44], "O73": [4.81, 9.15, 2.14], "O74": [5.59, 6.7, 6.15], "O75": [4.36, 6.75, 0.07], "O78": [3.42, 6.34, 8.34], "O82": [1.35, 4.85, 7.2], "O85": [2.95, 2.7, 5.52], "O90": [3.79, 1.17, 8.52], "O93": [7.01, 6.98, 1.27], "O94": [5.52, 3.39, 4.05], "O97": [8.61, 4.93, 2.83], "O98": [2.97, 7.16, 2.22], "O100": [9.99, 3.11, 6.41], "O101": [4.14, 8.66, 7.81], "Mg106": [7.45, 7.09, 10.07]}}, {"charge": "0", "unpaired_electrons": 0, "carriers": "on or beside the defect", "formation_energy_in_r2scan_ev": -0.44, "bonds_of_the_added_Mg": "O at 1.92, O at 1.93, O at 1.98, O at 2.00 Å", "shortest_new_or_shortened_unbridged_contacts_between_the_films_cations": ["Ga3–Ga18 at 2.47 Å"], "unpaired_electrons_tried_in_either_method": [0, 2], "starts": {"HSE06": 1, "r²SCAN": 18}, "largest_force_ev_per_angstrom": 0.025, "relaxed_positions_of_atoms_that_moved_over_0.15_angstrom": {"Ga3": [8.91, 4.66, 9.77], "Ga5": [4.96, 7.01, 9.1], "Ga7": [3.58, 6.24, 3.83], "Ga8": [4.8, 2.97, 5.71], "Ga11": [6.96, 2.56, 0.11], "Ga12": [6.84, 1.16, 7.03], "Ga18": [7.87, 5.16, 1.21], "Ga23": [0.35, 3.47, 7.91], "Ga24": [3.16, 5.03, 7.14], "Ga26": [8.31, 4.02, 6.61], "Ga27": [1.06, 5.97, 5.66], "Ga31": [4.57, 10.23, 8.83], "Ga34": [7.49, 3.59, 3.56], "Ga35": [2.39, 1.22, 4.85], "Ga37": [2.11, 0.65, 7.88], "Ga41": [10.58, 7.68, 9.95], "Ga42": [3.76, 2.35, 10.12], "O43": [6.84, 3.02, 7.04], "O46": [8.81, 5.29, 7.84], "O47": [2.39, 10.51, 6.1], "O52": [4.59, 3.96, 7.28], "O55": [6.33, 5.81, 8.99], "O56": [2.89, 5.59, 5.39], "O57": [3.75, -0.42, 10.61], "O59": [2.28, 3.25, 9.68], "O60": [0.7, 1.71, 7.59], "O62": [0.53, 1.53, 4.61], "O64": [10.51, 9.98, 6.27], "O69": [6.13, 8.42, 9.68], "O71": [9.25, 6.53, 10.24], "O73": [4.79, 9.15, 2.13], "O74": [5.6, 6.7, 6.17], "O75": [4.35, 6.77, 0.14], "O76": [7.71, 3.27, 9.37], "O78": [3.4, 6.38, 8.35], "O79": [10.15, 8.07, 8.21], "O80": [10.47, 3.68, 9.56], "O82": [1.29, 4.85, 7.2], "O83": [8.47, 0.51, 6.5], "O85": [3.04, 2.78, 5.35], "O87": [1.41, 5.15, 0.82], "O90": [3.72, 1.23, 8.55], "O94": [5.62, 3.4, 4.07], "O95": [5.47, 1.25, 5.79], "O97": [8.69, 4.97, 2.84], "O98": [2.91, 7.16, 2.28], "O100": [9.85, 3.09, 6.47], "O101": [4.09, 8.72, 7.78], "O104": [5.31, 3.25, 10.05], "Mg106": [7.4, 7.03, 10.14]}}]}